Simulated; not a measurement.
{"defect": "Ge in place of Al", "place": "0.4 Å into the amorphous In₃GaZn₂O₈ from interface 1, amorphous In₃GaZn₂O₈ under amorphous Al₂O₃", "stack": "amorphous Al₂O₃ on amorphous In₃GaZn₂O₈", "series": ["an impurity on one Al site of amorphous Al₂O₃ (at atom Al179) in a stack of amorphous Al₂O₃ on amorphous In₃GaZn₂O₈, by its element"], "model": "The clean cell has 270 atoms and is 11.0 × 11.0 Å in the plane. It repeats 15 Å of amorphous In₃GaZn₂O₈ and 12 Å of amorphous Al₂O₃, with no vacuum. The periodic stack has 15 Å of amorphous In₃GaZn₂O₈ and 12 Å of amorphous Al₂O₃, with two abrupt interfaces and no hydrogen. Both glasses were melted and quenched together, with walls to keep their cations from mixing, on the learned potential NEP89, and then annealed on the learned potential PET-MAD, while a restraint kept the layers from polarising along the normal. This one was chosen from 8 that r²SCAN relaxed, by their energies, gaps, built-in fields and odd coordinations. It was quenched as InGaZnO₄, and In then replaced half of the Ga, evenly in depth and on the sites with more neighbours. r²SCAN aged it by keeping whichever of 882 local disturbances lowered it, and relaxed its atoms and its period at a fixed area. The glass rearranged on that replacement, with atoms moving by up to 2.1 Å, so a site may have other neighbours than in the InGaZnO₄ stack. It is one model of many possible local structures.", "method": "Plane-wave PAW DFT in our DFT code, with waves that fade out about a cutoff of 510 eV and end at 561, the one k-point (¼, ¼, ¼) and 0.01 eV of Gaussian smearing. The meta-GGA r²SCAN and the screened hybrid HSE06 each relaxed all the atoms, at a fixed lattice. The learned potential PET-MAD, which knows no charge, relaxed 40 starts near this site and proposed 9 forms. Rough neutral single points, and then the relaxed states' orbitals, suggested which charges could be stable with the Fermi level between about -0.1 and 3.9 eV on HSE06's scale below. No charge past ±4 was tried, nor past ±2 in a cell that differs from the clean one only by an O atom or an added H. r²SCAN relaxed the likeliest forms, and some that were built by rule, with the charge +1 or 0. In each charge that it held, it also relaxed any new form among the lowest two that another learned potential found from those forms and 32 or more distortions. That search had two rounds, whose starts and forms are counted together, repeats included. The second had more and other distortions, and handed up to twice as many forms to r²SCAN. HSE06 relaxed the lowest of them and further starts, with the charge +1 or 0. Each charge's lowest state was then solved again, in every functional, with a free spin and a search for lower electronic states. A charge counts only if it stays at the defect. Its periodic images are removed by this study's own solution of Komsa and Pasquarello's model, with a Gaussian charge and a fitted dipole between layers of calculated permittivity, lined up at the far atoms. As a check, HSE06 relaxed each state again in a cell of twice the area, without that search. A layer's band edges are calculated apart, in the same functional on a k-mesh, and lined up by the potential at its inner atoms. They are the bulk material's, and lack a thin layer's confinement, though a monolayer's are those of the lone sheet. A crystal's have r²SCAN's shift from spin–orbit coupling, which nothing else has, and a glass's lie in the tails of its bands. No energy has vibrations or temperature.", "known_errors": "Against 10 measured levels of dangling bonds at Si and SiC under SiO₂, HSE06 was 0.58 eV off on average (28% of the gap). That failed our check, as it did no better between like cases than predicting no change. On Si its +1/0 levels were on average 0.31 eV too low (28%), and its 0/−1 levels 0.13 eV too high (12%). On SiC those of a C adatom over a second-layer C, which may not be the measured centre, were 2.01 eV too high (62%). Against 46 measured levels of main-group defects in bulk crystals, placed in the middle of such stacks' channels, HSE06 gave a value for 43, and was 0.13 eV off on average (7% of the gap). That missed our marks, but beat predicting no change between like cases. Against 24 measured levels of transition metals placed likewise, HSE06 was 0.18 eV off on average (13% of the gap). That passed our check. Against 9 measured levels in insulators, which are less surely assigned, HSE06 gave a value for 7, and was 0.54 eV off on average (8% of the insulator's calculated gap), mostly too low. That missed our marks, but beat predicting no change between like cases. Against 36 measured valence offsets at insulators, HSE06 was 0.73 eV off on average (36% of their size), mostly too low. That missed our marks, but beat predicting no change between like cases. HSE06's isotropic hyperfine couplings were a median of 22% from 9 measured ones. That missed our marks, but beat predicting no change between like cases. A 4×4 k-mesh moved r²SCAN's formation energies of seven defects by up to 0.03 eV (about 1%) in a stack on Si that is 12 Å wide, and a Si vacancy's by 0.18 eV (about 5%) in one of 11 Å. The search for forms had one round unless the method says two, and it can miss a lower one, above all in a glass. After one round, a harder search put some charge over 0.1 eV lower in r²SCAN in 18 of 70 random defects, by 0.55 eV on average (19% of those formation energies) and up to 1.3. After two, a third round did so in 8 of 50 others, by 0.47 eV on average (23% of those formation energies) and up to 1.0. A state with fewer than two unpaired electrons had our DFT code's light search for lower electronic states, and its standard one lowered none of 180 such states. In 139 defects, VASP's r²SCAN levels on the same structures differed by 0.02 eV on average (0.8% of the first layer's HSE06 gap).", "notes": ["None of the other charges that were tried gave HSE06 a deep level in that range. This cell can't show a shallow level.", "In HSE06 the valence band of amorphous Al₂O₃ reaches into the gap of amorphous In₃GaZn₂O₈, to 0.17 eV, so a level or a Fermi level under that lies in that band."], "conventions": "Edges, levels and orbitals count from each functional's own valence edge of amorphous In₃GaZn₂O₈, where that layer comes nearest to the defect. A formation energy has the Fermi level there, and exchanges atoms with Ge and fcc Al. A solid element has its r²SCAN structure, a dense k-mesh, and no spin unless it's Cr, Mn, Fe, Co or Ni. A hybrid's energy for a metal is a doubtful zero, as the program often warned there of an unstable state, and its search lowered Co and Ni by 0.1 to 0.3 eV an atom. Atoms keep their numbers in the clean stack. The near atoms' places count from the defect's centre, with z across the layers. Each is at its periodic image nearest that, so a bond may cross the cell's edge. An IAO charge is an atom's charge in our DFT code's intrinsic atomic orbitals.", "the_site_in_the_clean_stack_in_HSE06": {"atoms": [{"atom": "Al179", "bonds_angstrom": ["O 1.762", "O 1.816", "O 1.844", "O 1.869", "O 2.092"], "iao_charge": 1.27}]}, "band_edges_eV": {"HSE06": {"amorphous In₃GaZn₂O₈": {"valence": 0.0, "conduction": 2.26}, "amorphous Al₂O₃": {"valence": 0.17, "conduction": 5.61}}, "HISS": {"amorphous In₃GaZn₂O₈": {"valence": 0.0, "conduction": 3.19}, "amorphous Al₂O₃": {"valence": 0.08, "conduction": 6.59}}, "TASK": {"amorphous In₃GaZn₂O₈": {"valence": 0.0, "conduction": 2.07}, "amorphous Al₂O₃": {"valence": 0.06, "conduction": 6.17}}, "r²SCAN": {"amorphous In₃GaZn₂O₈": {"valence": 0.0, "conduction": 1.18}, "amorphous Al₂O₃": {"valence": 0.16, "conduction": 4.53}}}, "lowest held charges as the Fermi level rises through the gap of amorphous In₃GaZn₂O₈": {"HSE06": ["+1"], "HISS": ["+1"], "TASK": ["+1"], "r²SCAN": ["+1"]}, "charge_states": [{"charge": "+1", "formation_energy_eV": {"HSE06": 1.09, "HISS": 0.86, "r²SCAN": 2.11}, "in_HSE06": {"net_spin_moment_mu_B": 0, "atoms": [{"atom": "Ge271", "bonds_angstrom": {"O112": 1.749, "O106": 1.797, "O216": 1.833, "O62": 1.841, "O134": 2.126}, "iao_charge": 1.57}, {"atom": "Zn44", "bonds_angstrom": {"O193": 1.883, "O138": 1.892, "O74": 2.1, "O104": 2.177}, "bond_angles_degrees": [87.5, 88.7, 93.8, 104.8, 109.3, 154.3], "iao_charge": 1.51, "iao_charge_in_the_clean_stack": 1.52}, {"atom": "O264", "bonds_angstrom": {"Al178": 1.763, "In14": 2.114, "Ga11": 2.138}, "bond_angles_degrees": [87.8, 108.7, 163.2], "iao_charge": -0.92, "iao_charge_in_the_clean_stack": -1.0}], "new_bonds_angstrom": {"Ga11–O264": 2.14, "In31–O218": 2.43, "Zn44–O104": 2.18, "O62–Ge271": 1.84, "O106–Ge271": 1.8, "O112–Ge271": 1.75, "O134–Ge271": 2.13, "O216–Ge271": 1.83}, "broken_bonds_angstrom": {"Zn44–O264": 2.57}, "largest_move_of_a_host_atom_angstrom": {"within 5 Å": 0.32, "beyond": 0.43}, "included_correction_for_periodic_images_eV": 0.04, "near_atoms_angstrom": {"Ge271": [0.0, 0.0, 0.0], "O112": [0.46, 0.4, -1.64], "O106": [0.28, -1.75, 0.27], "O216": [-1.78, -0.45, -0.04], "O62": [-0.22, 1.47, 1.08], "O134": [1.96, 0.37, 0.73], "Ga11": [-1.5, -2.4, 0.02], "Al182": [1.51, 1.84, 1.66], "Zn59": [0.35, 2.33, -2.07], "Al192": [-1.71, 1.74, 2.18], "In31": [1.93, -1.3, -2.47], "O215": [-1.72, 0.07, 3.0], "Al149": [3.5, 0.09, -0.1], "Zn47": [-3.61, 0.24, 0.16], "O210": [1.43, 1.05, 3.23], "In25": [1.76, -3.08, 1.03], "O84": [1.18, 3.48, -0.7], "O193": [-2.09, -2.96, -1.6], "O264": [-1.0, -4.43, 0.5], "In14": [-0.35, 4.57, 0.37], "Al178": [-1.24, -4.02, 2.2], "O138": [-1.29, 4.45, -1.45], "Zn44": [-1.91, -4.82, -1.88], "O104": [-1.45, -5.02, -3.99], "O74": [-3.79, 5.36, -2.3]}}, "change of HSE06's formation energy in a cell of twice the area, eV": 0.03, "higher_forms_without_the_electronic_search": {"r²SCAN": [{"eV_higher": 0.61, "net_spin_moment_mu_B": 0, "new_bonds_angstrom": {"O62–Ge271": 1.76, "O82–Al182": 1.85, "O106–Ge271": 1.84, "O112–Ge271": 1.77, "O134–Ge271": 2.0, "O216–Ge271": 1.96}, "broken_bonds_angstrom": {"O62–Al182": 3.07, "O82–Al171": 2.8, "O82–Al176": 2.72, "Al176–O228": 2.55}}]}}], "to_add_to_HSE06's_formation_energies_eV": {"with Al from amorphous Al₂O₃ that is in equilibrium with the element O": -7.49}, "charges_tried_and_not_held": {"HSE06": {"0": "an electron lay in the stack's own empty states, wholly or in part"}, "r²SCAN": {"0": "an electron lay in the stack's own empty states, wholly or in part"}}, "agreement_of_the_functionals": {"formation_energies_of_one_sign": "1 of 1"}, "run_times": ["r²SCAN relaxation in our DFT code (270 atoms): 64 s on 16 vCPUs (AMD EPYC).", "search of the defect's forms with the learned potential PET-MAD, 2 runs (270 atoms): 184 to 212 s each on 16 vCPUs (Intel Xeon).", "r²SCAN single point with a search for lower states in our DFT code (270 atoms): 129 s on 16 vCPUs (AMD EPYC).", "r²SCAN rough single points on the proposed forms in our DFT code, 3 runs (270 atoms): 78 to 180 s each on 16 vCPUs (AMD EPYC 9755, Intel Xeon 6975P-C).", "r²SCAN relaxation in our DFT code, 8 runs (270 atoms): 12 to 24 s each on one H100.", "relaxations with a learned potential, and not DFT, 2 runs (270 atoms): 8 to 15 s each on one shared H100.", "r²SCAN single point with a search for lower states in our DFT code (270 atoms): 14 s on one H100.", "HSE06 relaxation in our DFT code, 2 runs (270 to 540 atoms): 25 to 32 s each on one H200.", "HSE06 single point with a search for lower states in our DFT code (270 atoms): 598 s on 32 vCPUs (AMD EPYC).", "HSE06 relaxation in our DFT code, 3 runs (270 to 540 atoms): 21 to 45 s each on one H100.", "HSE06 single point with a search for lower states in our DFT code (270 atoms): 39 s on one H100.", "HISS single point with a search for lower states in our DFT code (270 atoms): 53 s on one H100.", "HISS single point with a search for lower states in our DFT code (270 atoms): 909 s on 32 vCPUs (Intel Xeon).", "TASK single point with a search for lower states in our DFT code (270 atoms): 13 s on one H100.", "TASK single point with a search for lower states in our DFT code (270 atoms): 136 s on 16 vCPUs (AMD EPYC)."]}